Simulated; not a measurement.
{"property": "adsorption energy", "adsorbate": "XeF2", "adsorbate_name": "xenon difluoride", "adsorbate_formula": "F2Xe", "surface": "W(110), with half a layer of O in threefold hollows (2×1)", "series": ["Adsorption of fluorinating gases on W(110), with half a layer of O in threefold hollows (2×1), changing the gas", "Adsorption of XeF2 on metals with adsorbed O, changing the metal, with its usual cover of O"], "definition": "The energy of the slab with one adsorbate, less those of the relaxed clean slab and the free adsorbate, so that a negative one means binding. It has no zero-point, thermal or spin–orbit term.", "method": "Plane-wave PAW DFT, with a dipole correction and Gaussian smearing of 0.2 eV, extrapolated to none. r²SCAN+rVV10 relaxed the slabs at a cutoff of 570 eV with a Γ-centred 3×3 mesh. rev-vdW-DF2 and vdW-DF2 each relaxed the lowest structure and its references again, with no search of its own (so a looser form may be lower in it) and with the slab scaled to its own lattice, at 510 eV (570 for vdW-DF2). The free adsorbate is in a box, at Γ with 0.01 eV of smearing. The DFT code's cutoffs are the middle of a smooth edge, and its single points have its search for lower electronic states. The slab's runs have no spin.", "slab": "The slab was cut from the bulk crystal, with 4 atomic layers. The lowest 2 are held at the bulk's places. Its cell has 64 W and 8 O, and one adsorbate on one side, which is 0.88 per nm².", "search": "The learned potential PET-MAD with D3 and another learned potential proposed poses from 208 starts and 24 further moves. DFT took a few steps in 9 trials, and went on to relax 6. The search was for the whole molecule, and didn't look for its reactions, whose products may lie much lower. Starts were put in contact, so a barrier may lie between the gas and a structure here.", "known_errors": "This sort of face wasn't checked against measurements. On others r²SCAN+rVV10 mostly bound small adsorbates too strongly, with mean errors of 23% for atoms, radicals and CO on bare metals, 31% for other molecules there and 41% on bare conducting compounds. Against the RPA on its own structures, on Cu, Ru, Mo and TiN, r²SCAN+rVV10 bound molecules more strongly by 0.42 eV on average (44%, in 38 cases), and atoms and radicals by 0.45 eV (12%, in 17). rev-vdW-DF2 did so by 21% and 13%. In 70 random cases, two searches that were at least as thorough as this one differed by over 0.05 eV in five (by up to 1.2 eV, or about 50%), and in a sixth only one of them found a minimum with the molecule whole. So a lower structure is missed in a few per cent or more. In 25 cases, 1.3 to 2 times the area moved the energy by 0.02 eV on average (1%), and 0.19 at most. On ten metallic faces two more held layers moved CO's and O's energies by 0.06 eV on average (2%), and by 0.13 at most.", "outcome": "No start stayed whole when DFT relaxed it, even one that began with no bond to the surface, so there is no value for the whole adsorbate. The rest is for the lowest product of those starts or of the same at other sites, which needn't be the lowest that there is.", "energy_of_that_product_eV": {"r²SCAN+rVV10": -6.92, "rev-vdW-DF2": -6.16, "vdW-DF2": -6.11}, "agreement": "The 3 functionals agree on the sign. They span 0.81 eV, or 12% of r²SCAN+rVV10's value.", "in_r²SCAN+rVV10": {"geometry": {"about": "A bond here is a distance within 0.4 Å of the sum of two covalent radii, or 0.3 Å with H.", "binding": "It is split into Xe (with no bond to the surface) and 2 × F (bonded to the surface's W). Within the adsorbate 2 Xe–F bonds opened.", "bonds_to_the_surface": {"adsorbate F (which had bonds to 1 Xe) to surface W (which had 1 O among its neighbours)": {"ang": [2.11, 2.11, 2.3, 2.3], "bond_index_ICOBI": [0.3, 0.29, 0.18, 0.18]}, "adsorbate F (which had bonds to 1 Xe) to surface W (which had 2 O among its neighbours)": {"ang": [2.38, 2.38], "bond_index_ICOBI": [0.13, 0.13]}}, "height_of_its_lowest_F_over_the_outermost_O_ang": 0.32, "largest_move_in_the_slab_but_for_H_ang": {"W": 0.09}, "shortest_distance_to_its_periodic_images_ang": 5.48}, "rVV10's_term_within_the_whole_eV": -0.36, "bader_charges_e": {"net_on_the_adsorbate's_atoms": -1.42, "at_its_closest_bonds_before_and_after": {"surface W (which had 1 O among its neighbours)": [0.38, 0.67], "adsorbate F (which had bonds to 1 Xe)": [-0.6, -0.72], "surface W (which had 2 O among its neighbours)": [0.64, 0.77]}}, "dipole_of_the_free_adsorbate_debye": 0.0, "work_function_clean_and_covered_eV": [5.13, 5.14], "d_band_centre_of_the_clean_site_from_the_fermi_level_eV": {"W": -0.18}, "structure": {"about": "In Å, from the slab's nearest atom, with z along the outward normal.", "cell_ang": [[10.951, 0.0, 0.0], [-3.65, 10.325, 0.0], [0.0, 0.0, 29.0]], "adsorbate": ["Xe 4.94 -0.86 3.72", "F -1.13 0.97 1.49", "F 0.70 -4.19 1.49"], "nearest_atoms_of_the_slab": ["W 0.00 0.00 0.00", "W 1.83 -5.16 0.00", "W 0.85 -2.44 0.01", "W -0.97 2.72 0.01", "W -2.70 -0.03 0.00", "W -0.88 -5.19 0.01", "O 3.27 -4.27 1.15", "O 1.44 0.89 1.15", "O -4.06 0.93 1.16", "O -2.24 -4.24 1.17", "O 2.36 -1.67 1.18", "O 0.54 3.49 1.18", "W -3.61 2.58 0.00", "W -1.79 -2.59 0.00", "O -3.17 -1.68 1.18", "O -1.34 -6.84 1.17", "W 3.73 -2.62 0.01", "W 1.91 2.55 0.02", "W -1.76 1.30 -2.21", "W 0.06 -3.86 -2.21"]}}, "as_the_other_functionals_relaxed_it": {"rev-vdW-DF2": {"lattice_longer_by_percent": 0.3, "bond_from_its_F_to_W_ang": 2.12}, "vdW-DF2": {"lattice_longer_by_percent": 2.7, "bond_from_its_F_to_W_ang": 2.17}}, "orbital_levels_from_the_vacuum_eV": {"about": "An empty level within 1.2 eV of the vacuum is left out.", "r²SCAN+rVV10": {"free_adsorbate": {"highest_filled": -8.55, "lowest_empty": -3.85}}}, "runs_below": "They are those on the slab with its adsorbate, and any that ran out of memory. The references' had like inputs, and are left out with their warnings. The first steps were stopped after six on purpose, which the DFT code can call a failure.", "run_times": ["relaxations with a learned potential, and not DFT (75 atoms): 26 s on one shared H100.", "search for poses with the learned potential PET-MAD-S 1.6.0 and D3 (75 atoms): 541 s on 16 vCPUs (AMD EPYC).", "r²SCAN+rVV10 first steps from several poses in the DFT code, 3 runs (75 atoms): 729 to 2,800 s each on 8 vCPUs (Intel Xeon).", "r²SCAN+rVV10 relaxation, 6 runs (75 atoms): 144 to 4,913 s each on 8 vCPUs (AMD EPYC, Intel Xeon).", "r²SCAN+rVV10 single point, 2 runs (75 atoms): 373 to 573 s each on 16 vCPUs (AMD EPYC, Intel Xeon).", "run in the DFT code that needed more memory, 2 runs: 344 to 581 s each on 8 vCPUs (AMD EPYC, Intel Xeon).", "rev-vdW-DF2 relaxation (75 atoms): 202 s on 8 vCPUs (AMD EPYC).", "rev-vdW-DF2 single point (75 atoms): 48 s on 16 vCPUs (AMD EPYC).", "vdW-DF2 relaxation (75 atoms): 369 s on 16 vCPUs (Intel Xeon).", "vdW-DF2 single point (75 atoms): 73 s on 16 vCPUs (AMD EPYC)."]}